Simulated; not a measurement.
{"formula": "NbAgAu", "space_group": "P4/nmm", "property": "Bader charges", "method": {"name": "r²SCAN, with Bader's analysis of the density", "program": "our DFT code", "known_error": "In our tests on over 100 crystals, our DFT code's and VASP's mean charges of an element differed by 0.01 e in the median, and by about 0.3 e at most, in perchlorates, where our DFT code's match a calculation with all the electrons."}, "notes": ["A Bader charge is not an oxidation state: in a salt it's usually smaller, and in an alloy it also counts how the atoms share the space.", "Our own script averages the atoms' charges, and gives any maximum of the density on a bond between two like atoms of a non-metal or metalloid to those atoms.", "Electrons between the atoms, as in an electride, count as an atom's unless the density has a maximum there.", "The values leave out spin–orbit coupling."], "values": {"mean_charges_e": {"Nb": 0.53, "Ag": 0.07, "Au": -0.59}, "mean_basin_volumes_Å3": {"Nb": 16.4, "Ag": 16.7, "Au": 19.4}}, "structure": {"origin_choice": 2, "cell": {"a": 2.853, "c": 12.903}, "sites": [["Nb", "2c", 0.25, 0.25, 0.0879], ["Ag", "2c", 0.25, 0.25, 0.4182], ["Au", "2c", 0.25, 0.25, 0.749]], "relaxed_in": "r²SCAN", "starting_structure": "a calculated one from the Alexandria database"}, "ground_state": {"method": "r²SCAN", "program": "our DFT code", "energy_above_hull_meV_per_atom": 22, "magnetic_order": "none"}, "notes_on_the_results": {"notes": ["The remaining notes are on the crystal's structure and ground state.", "The crystal's relaxation began in space group Cmme with 6 atoms in the primitive cell, and ended within 0.03 Å of the higher symmetry of space group P4/nmm."]}, "run_times": {"this_property": ["Our DFT code, r²SCAN single point with Bader charges (6 atoms, 864 k-points): 18 s on 4 vCPUs (AMD EPYC)."]}}